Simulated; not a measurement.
{"formula": "BaSrHgSn", "space_group": "F-43m", "property": "effective masses", "method": {"name": "r²SCAN without spin–orbit coupling or phonons, as the bare bands' conductivity masses, averaged over each edge's carriers at 300 K", "program": "The DFT code and BoltzTraP2 26.3.1"}, "notes": ["The distance to the next band is the least at one k-point, among the states within 0.1 eV of the edge.", "Spin–orbit coupling on its heavy atoms can change the masses markedly.", "Coordinates of k are in the reciprocal axes of the conventional cell.", "The remaining notes are on the crystal's structure and ground state.", "The ground state's two gaps alone don't show whether spin–orbit coupling has inverted the bands.", "With spin–orbit coupling a gap in r²SCAN is usually too narrow, unless the bands are inverted, so it needn't be nearer the real one than the gap without."], "caution": "Some of these results are doubtful; see the notes after them.", "structure": {"cell": {"a": 8.257}, "sites": [["Ba", "4a", 0, 0, 0], ["Sr", "4b", 0.5, 0.5, 0.5], ["Hg", "4c", 0.25, 0.25, 0.25], ["Sn", "4d", 0.75, 0.75, 0.75]], "relaxed_in": "r²SCAN", "starting_structure": "a calculated one from the Alexandria database"}, "values": {"electron_mass_mₑ": 0.14, "electron_density_of_states_mass_mₑ": 0.93, "effective_density_of_conduction_states_at_300_K_per_cm3": 2.3e+19, "conduction_bottom_at": "near k = (0.39, 0, 0)", "distance_to_the_next_conduction_band_eV": 0.87, "hole_mass_mₑ": 0.24, "hole_density_of_states_mass_mₑ": 1.4, "effective_density_of_valence_states_at_300_K_per_cm3": 4e+19, "valence_top_at": "near k = (0.37, 0.37, 0.37)", "distance_to_the_next_valence_band_eV": 0.53}, "ground_state": {"method": "r²SCAN", "program": "dft", "energy_above_hull_meV_per_atom": 6, "magnetic_order": "none"}, "notes_on_the_results": {"notes": ["Spin–orbit coupling may invert these bands, which would make these masses false.", "The remaining notes are on the crystal's structure and ground state.", "In r²SCAN, a gap as narrow as this crystal's is often half the real one, or less."], "on_the_method": {"known_error": "Spin–orbit coupling takes much of this crystal's gap, so these masses can be far off, which our tests don't cover."}}, "run_times": {"this_property": ["r²SCAN single point with band energies, 7 runs (4 atoms, 6×6×6 k-mesh): from 5 s (bands at 2 k-points) to 19 s (bands at 320 k-points) on 4 vCPUs (AMD EPYC), summing to 83 s.", "BoltzTraP2, band interpolation and Boltzmann transport (4 atoms, 3 bands, 591 irreducible k-points): 17 s on 4 vCPUs (Intel Xeon).", "Together these used 6.7 vCPU-minutes."]}}